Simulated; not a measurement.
{"formula": "PtC10N2H8Cl2F2", "space_group": "P-1", "property": "refractive index and optical absorption", "method": {"name": "r²SCAN+rVV10 by independent particles, moved to HSE06's gap, without excitons, local fields, phonons or spin–orbit coupling", "program": "dft", "known_error": "In our tests on three crystals of molecules or rare-gas atoms the refractive index was 6 to 9% too high, partly because their relaxed cells are denser than the measured ones."}, "notes": ["If p, d or f levels of Pt form a band edge, spin–orbit coupling mixes them, which can brighten a weak or forbidden transition, though not one that parity forbids, and can shrink the spread between polarisations.", "If this gap lies between the filled and the empty d levels of Pt, excitations within that shell can absorb light far below it.", "The onsets rest on HSE06's gap, which is too narrow in such crystals, and leave out excitons, which lower a real edge and so take back much of that error, or reverse it. In our two tests, that gap lay 0.3 and 0.4 eV above the measured edge of absorption.", "Coordinates of k are in the reciprocal axes of the conventional cell.", "The remaining notes are on the crystal's structure and ground state.", "In a crystal of molecules, the gap in r²SCAN+rVV10 was typically 35 to 45% narrower than by G₀W₀ in our tests.", "With spin–orbit coupling a gap in r²SCAN+rVV10 is usually too narrow, so it needn't be nearer the real one than the gap without."], "caution": "Some of these results are doubtful; see the notes after them.", "structure": {"cell": {"a": 6.728, "b": 7.017, "c": 7.482, "alpha": 64.28, "beta": 63.52, "gamma": 80.8}, "sites": [["N", "2i", 0.1532, 0.2441, 0.7114], ["H", "2i", 0.0043, 0.4656, 0.8398], ["H", "2i", 0.1833, 0.7739, 0.4868], ["H", "2i", 0.3134, 0.0448, 0.5545], ["H", "2i", 0.4565, 0.7116, 0.1545], ["Pt", "1a", 0, 0, 0], ["C", "2i", 0.1183, 0.4446, 0.6931], ["C", "2i", 0.2219, 0.6152, 0.4957], ["C", "2i", 0.2933, 0.2076, 0.5349], ["C", "2i", 0.3698, 0.5823, 0.3113], ["C", "2i", 0.4047, 0.3742, 0.3371], ["Cl", "2i", 0.1342, 0.1307, 0.1613], ["F", "2i", 0.4482, 0.672, 0.8299]], "relaxed_in": "r²SCAN+rVV10", "starting_structure": "a measured one from the Crystallography Open Database"}, "values": {"refractive_index_at_long_wavelengths": 1.84, "electronic_permittivity": 3.4, "refractive_index_at_589_nm": 1.9, "refractive_index_at_589_nm_by_polarisation": {"at 12° from a": 1.67, "at 27° from b": 1.95, "at 62° from c": 2.04}, "birefringence_at_long_wavelengths": 0.32, "birefringence_at_589_nm": 0.37, "abbe_number": 21, "onset_of_direct_absorption_at_1_per_μm_eV": 4.14, "onset_above_band_gap_eV": 0.46, "onset_of_direct_absorption_at_10_per_μm_eV": 4.19, "direct_absorption_at_589_nm_per_μm": 0, "efficiency_of_an_ideal_solar_cell_0.5_μm_thick_by_direct_absorption_percent": 0.2}, "ground_state": {"method": "r²SCAN+rVV10", "program": "dft", "energy_above_hull_meV_per_atom": 280, "magnetic_order": "none"}, "notes_on_the_results": {"notes": ["Every transition is moved up by 1.08 eV, which makes the least direct gap 3.71 eV, as in HSE06. The band gap in HSE06 is 3.68 eV, and without phonons nothing is absorbed between the two.", "The transition across r²SCAN+rVV10's least direct gap, at a point near k = (0.55, −0.4, 0.15), is weak: its Kane energy 2|p|²/m is 0.02 eV, as a mean over polarisations. The first transition at that point whose mean Kane energy is 1 eV or more lies 2.79 eV higher.", "Direct absorption that is under 1 per μm, but can still matter in a thick piece, begins at the least direct gap of 3.71 eV.", "Some polarisation reaches 1 per μm at 3.74 eV, but from 3.97 to 4.12 eV none does, and only at 4.28 eV do they all. The first polarisation lies at 35° from a and the last at 25° from a, 59° apart. In between, the strongest absorption falls back to 0.02 per μm, at 4.06 eV.", "Up to 11 eV, the mean ε₂, smoothed by 0.1 eV, has 5 peaks, of which the lowest in energy and the most prominent are 2.2 at 4.3 eV, 2.5 at 4.9 eV, 4.1 at 6.3 eV and 5.3 at 7.4 eV.", "Spin–orbit coupling, which is left out, narrows the least direct gap by 0.20 eV, and may move the onsets by as much.", "A weaker band lies below the main absorption, and the onset at 1 per μm may be either's."]}, "run_times": {"this_property": ["HSE06 single point with band energies (25 atoms, 36 k-points, bands at 7 k-points): 39 s on 16 vCPUs (Intel Xeon).", "r²SCAN+rVV10 single point with independent-particle optics (25 atoms, 64 k-points, 123 bands, k·p interpolation between the k-points): 35 s on 16 vCPUs (Intel Xeon).", "r²SCAN+rVV10 single point with independent-particle optics (25 atoms, 64 k-points, 1 k-point for the optics, 42 empty bands): 27 s on 16 vCPUs (Intel Xeon).", "Together these used 27 vCPU-minutes."]}}